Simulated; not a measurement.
{"formula": "MgPdSn3", "space_group": "C2/m", "property": "Bader charges", "method": {"name": "r²SCAN, with Bader's analysis of the density", "program": "our DFT code", "known_error": "In our tests on over 100 crystals, our DFT code's and VASP's mean charges of an element differed by 0.01 e in the median, and by about 0.3 e at most, in perchlorates, where our DFT code's match a calculation with all the electrons."}, "notes": ["Sites are numbered by element in the order of the structure's list, and are given only where an element's atoms differ by 0.05 e or more.", "A Bader charge is not an oxidation state: in a salt it's usually smaller, and in an alloy it also counts how the atoms share the space.", "Our own script averages the atoms' charges, and gives any maximum of the density on a bond between two like atoms of a non-metal or metalloid to those atoms.", "Electrons between the atoms, as in an electride, count as an atom's unless the density has a maximum there.", "The values leave out spin–orbit coupling.", "The remaining notes are on the crystal's structure and ground state.", "r²SCAN puts grey tin, the reference for Sn, about 0.1 eV per atom too far below white tin, the metal (against the real difference in Mehl et al., arXiv:2010.07168). So a metal's formation energy can be about 0.1 eV too high for each Sn atom, as our fit to measured intermetallics also finds, with a wide scatter. That changes its energy above the hull only where elemental Sn is a competing phase."], "values": {"mean_charges_e": {"Mg": 1.52, "Pd": -1.35, "Sn": -0.05}, "charges_of_unlike_sites_e": {"Sn1": 0.06, "Sn2": -0.11}, "mean_basin_volumes_Å3": {"Mg": 7.6, "Pd": 26.1, "Sn": 28.3}}, "structure": {"cell": {"a": 10.194, "b": 8.678, "c": 6.622, "beta": 126}, "sites": [["Mg", "4i", 0.0556, 0, 0.2606], ["Pd", "4i", 0.2582, 0, 0.1241], ["Sn", "4i", 0.4142, 0, 0.6605], ["Sn", "8j", 0.1969, 0.2009, 0.7349]], "relaxed_in": "r²SCAN", "starting_structure": "a calculated one from the Alexandria database"}, "ground_state": {"method": "r²SCAN", "program": "our DFT code", "energy_above_hull_meV_per_atom": 130, "magnetic_order": "none"}, "run_times": {"this_property": ["Our DFT code, r²SCAN single point with Bader charges (10 atoms, 360 k-points): 16 s on 16 vCPUs (AMD EPYC)."]}}